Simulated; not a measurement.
{"formula": "Sc0.75Y0.25Al3", "space_group": "Pm-3m", "property": "random alloy", "of": {"alloy": "Sc1-xYxAl3", "x": 0.25}, "method": {"name": "r²SCAN on a special quasirandom cell of 64 atoms, at 0 K and without the entropy of mixing", "program": "The DFT code, and icet 4.0 for the arrangement", "known_error": "We have no test on such alloys, and in our tests on eight alloys of two metals, the mixing energy missed the measured or fitted one by 17 meV per atom on average, and by 48 in Cu–Au."}, "notes": ["Neither end member was found to have moments, and the cell was calculated without spin.", "The cell holds only 4 Y atoms, so it is a rough stand-in for a random alloy.", "The distances are means over each shared site's 12 nearest atoms.", "The formation energy is relative to hcp Sc (ferromagnetic in r²SCAN, unlike the real metal; the moments lower that metal by about 40 meV per Sc atom), hcp Y (ferromagnetic in r²SCAN, unlike the real metal; the moments lower that metal by about 40 meV per Y atom) and fcc Al."], "values": {"mixing_energy_meV_per_atom": 6.7, "interaction_parameter_eV_per_shared_site": 0.144, "formation_energy_eV_per_atom": -0.464, "density_g_per_cm3": 3.23, "volume_Å3_per_atom": 17.58, "volume_above_vegards_law_percent": 0.1, "mean_nearest_neighbour_distances_Å": {"Sc–Al": 2.91, "Y–Al": 2.96}}, "structure": {"cell": {"a": 4.127}, "sites": [[{"Sc": 0.75, "Y": 0.25}, "1a", 0, 0, 0], ["Al", "3c", 0, 0.5, 0.5]], "relaxed_in": "r²SCAN", "starting_structure": "one between the relaxed ScAl3 and YAl3, both begun in the structure of ScAl3, which is a calculated one from the Materials Project"}, "ground_state": {"method": "r²SCAN", "program": "dft", "energy_above_hull_meV_per_atom": 14}, "notes_on_the_results": {"notes": ["Among measured and predicted phases the hull is of ScAl3 (Pm-3m) and YAl3 (P6_3/mmc), and lies 7 meV per atom below the end members in this structure, from which the mixing energy is taken.", "The mixing energy takes the end members on the cell's own k-points, and would be 6.4 meV per atom with them on their usual meshes. In our tests on small cells of metals, the k-points left errors of up to 4 meV per atom in the mixing energy.", "The structure is the supercell's average, in ScAl3's symmetry, and the atoms lie up to 0.07 Å from its sites. A learned potential took the relaxation's first steps, and DFT finished it."]}, "run_times": {"this_property": ["r²SCAN single point, 8 runs (4 atoms): from 3 s (500 k-points, spin-polarised, light settings) to 10 s (128 k-points, spin-polarised) on 4 vCPUs, summing to 46 s.", "r²SCAN single point (64 atoms, 5×5×5 k-mesh): 2.7 min on 16 vCPUs (AMD EPYC).", "r²SCAN relaxation, 4 runs (4 atoms, 4 steps): from 4 s (9×9×9 k-mesh) to 11 s (2,916 k-points) on 4 vCPUs, summing to 32 s.", "r²SCAN relaxation (64 atoms, 60 k-points, 4 steps): 2.2 min on 16 vCPUs (AMD EPYC).", "r²SCAN single point with band energies, 2 runs (4 atoms): 4 s (686 k-points, bands at 140 k-points) and 10 s (9×9×9 k-mesh, bands at 118 k-points) on 4 vCPUs.", "The learned potential PET-MAD, first guess at the structure, which DFT may not use (4 atoms): 12 s on 4 vCPUs (AMD EPYC).", "The learned potential PET-MAD, relaxations of the shaken end members, with the choice of their supercell (64 atoms): 27 s on 4 vCPUs (Intel Xeon).", "icet and the learned potential PET-MAD, search for a special quasirandom structure, and its relaxation to start DFT from (64 atoms): 23 s on 4 vCPUs (Intel Xeon).", "Together these used 89 vCPU-minutes.", "Its runs, timed or not, include those on its pure end members."]}}